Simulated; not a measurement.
{"formula": "Gd2CBr", "space_group": "P6_3/mmc", "property": "orbital make-up of the electronic states", "method": {"name": "r²SCAN, with Löwdin's projections of the states", "program": "our DFT code", "known_error": "In our tests on 61 crystals, our DFT code and VASP agreed within 0.05 eV on a centre and 1 point on a share nine times in ten, but another choice of orbitals often changes a share by 10 to 60% of itself, and typically moves a centre by 0.1 eV, or by 0.3 for an early metal's d and 0.7 for a metal's p."}, "notes": ["Our DFT code projects the states on free atoms' orbitals, made orthogonal by Löwdin's method, and our own script averages over energy, so counts and shares are approximate.", "A shell's centre is the mean energy of the middle 80% of its filled states, over all its element's atoms, and its marks are the means around their 10% and 90% points. Its count includes its share of the bonds, so a formally empty shell has one too.", "r²SCAN puts Gd's filled 4f states about 3 eV too high, and its empty ones too low.", "Energies are from the Fermi level, and states are counted down to −12 eV, or −17 for Gd 5d, C 2p and Br 4p. A shell may have gaps between its marks, so its centre is a mean and needn't be a level. Weight in a distant band can pull a mark far out, and the centre too.", "Densities of states are of both spins, and are converged to about 5%, except beside narrow peaks and in dips. Those at the Fermi level are averaged over about 0.1 eV, so beside a steep edge they take in its tail.", "The rest of the states lies in shells that aren't named, such as most elements' outer s, or in no orbital, as between the atoms. Most metals' empty p shells aren't projected on, so their neighbours' counts and shares take in part of that weight.", "The d shell of Gd is wide enough to take in part of the neighbours' states, so its weight in the filled states and at the Fermi level can be too high.", "These states are calculated without spin–orbit coupling, which would split Br 4p and Gd 4f.", "The remaining notes are on the crystal's structure and ground state.", "r²SCAN can choose the wrong magnetic order in a metal."], "values": {"filled_shells": {"Gd 5d": {"electrons_per_atom": 2.0, "centre_eV": -3.01, "lower_mark_eV": -8.6, "upper_mark_eV": -0.5}, "Gd 4f": {"electrons_per_atom": 7.0, "centre_eV": -5.43, "lower_mark_eV": -5.5, "upper_mark_eV": -5.3}, "C 2p": {"electrons_per_atom": 3.3, "centre_eV": -2.29, "lower_mark_eV": -3.2, "upper_mark_eV": -1.8}, "Br 4p": {"electrons_per_atom": 5.3, "centre_eV": -6.38, "lower_mark_eV": -7.3, "upper_mark_eV": -5.1}}, "states_at_the_fermi_level_per_eV_per_atom": 0.25, "mean_states_per_eV_per_atom_in_ranges_from_the_fermi_level": {"−1.5 to 0 eV": 0.17, "−0.3 to 0 eV": 0.22, "0 to 0.3 eV": 0.28, "0 to 1.5 eV": 0.72}, "shares_at_the_fermi_level_percent": {"Gd 5d": 90, "Gd 4f": 3, "C 2p": 2, "Br 4p": 1, "the rest": 4}, "states_at_the_fermi_level_per_eV_per_atom_of_its_element": {"Gd 5d": 0.45, "Gd 4f": 0.013, "C 2p": 0.022, "Br 4p": 0.01}}, "structure": {"cell": {"a": 3.733, "c": 14.295}, "sites": [["Gd", "4f", "1/3", "2/3", 0.5899], ["C", "2a", 0, 0, 0], ["Br", "2c", "1/3", "2/3", 0.25]], "relaxed_in": "r²SCAN", "starting_structure": "a calculated one from the Materials Project"}, "ground_state": {"method": "r²SCAN", "program": "our DFT code", "energy_above_hull_meV_per_atom": 0, "magnetic_order": "ferromagnetic"}, "notes_on_the_results": {"notes": ["Within 1.5 eV of the Fermi level the density of states, per eV and atom and averaged over about 0.1 eV, is highest (3.80) at the upper end of that range. Within 1.5 eV of the Fermi level it is lowest (0.054) at −1.45 eV."]}, "run_times": {"this_property": ["Our DFT code, r²SCAN single point with density of states (8 atoms, 363 k-points, 2,000-point k-mesh for the density of states, spin-polarised): 24 s on 16 vCPUs (AMD EPYC)."]}}